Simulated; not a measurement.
{"formula": "Ba2GaTaO6", "space_group": "Fm-3m", "property": "lattice thermal conductivity", "of": {"temperature_K": 600}, "method": {"name": "the phonons' Boltzmann equation with three-phonon, four-phonon and isotope scattering, and wave-like tunnelling between branches, on forces from r²SCAN", "program": "The DFT code, phono3py 4.13 and FourPhonon 1.3, with our own scripts for the force constants", "known_error": "In our test of r²SCAN near 300 K on 7 crystals with such strongly damped phonons, it was typically a factor of 1.4 from the measured value, and mostly too low."}, "notes": ["The crystal is taken as perfectly ordered, and any mixing of its elements on one kind of site, as in a solid solution, would usually lower the conductivity, and greatly if their masses differ widely.", "The conductivity is a mean over directions, for the perfect lattice as it is at 0 K, whether or not that survives to this temperature.", "The force constants were fitted to the forces in 52 randomly displaced supercells, with Born charges found by perturbation theory with r²SCAN.", "The strongest bonds set the cubic forces' share, which says little of a loosely held atom.", "The carriers' medians are weighted by the heat that each mode carries, and that of the free path needn't be the product of the other two. These medians follow whichever modes still carry the heat, so more scattering can raise them.", "Branches are counted from the lowest at each wavevector.", "The phonons' mesh has 729 wavevectors, and a listed mode's share of the heat is that of all its equivalent wavevectors together. The modes nearest Γ also stand for the longer waves that the mesh misses, so their shares, and those of the lowest frequencies, depend on the mesh.", "Tunnelling between branches is in the conductivity, and is left out of the shares of the heat and of the medians.", "Wavevectors q are in the reciprocal axes of the conventional cell.", "The values leave out spin–orbit coupling.", "The remaining notes are on the crystal's structure and ground state.", "In a wide-gap oxide of Ti, V, Nb, Ta, Mo or W, the gap in r²SCAN is typically 0 to 15% below the measured edge of absorption, by our tests.", "With spin–orbit coupling a gap in r²SCAN is usually too narrow, so it needn't be nearer the real one than the gap without."], "caution": "Some of these results are doubtful; see the notes after them.", "values": {"conductivity_W_per_m_K": 4.1, "isotopically_pure_conductivity_W_per_m_K": 4.1, "conductivity_in_100_nm_grains_W_per_m_K": 3.4, "frequency_below_which_heat_is_carried_in_100_nm_grains_cm-1": {"50%": 110, "90%": 347}, "percent_of_heat_by_the_lowest_three_branches_in_100_nm_grains": 51, "lattice_thermal_diffusivity_mm2_per_s": 1.4, "isochoric_heat_capacity_MJ_per_m3_K": 2.98, "heat_carriers": {"median_free_path_nm": 7.9, "median_speed_km_per_s": 3.0, "median_lifetime_ps": 3.7, "percent_of_heat_capacity_that_carries_half_the_heat": 1.4}, "frequency_below_which_heat_is_carried_cm-1": {"50%": 85, "90%": 336}, "percent_of_heat_by_frequency_cm-1": {"0 to 50": 21, "50 to 100": 37, "100 to 150": 8, "150 to 200": 9, "200 to 250": 3, "250 to 300": 6, "300 to 350": 7, "350 to 400": 4, "over 400": 4}, "percent_of_heat_by_branch": {"1": 16, "2": 22, "3": 22, "4": 1, "5": 2, "6": 2, "7 to 30": 36}, "modes_that_carry_the_most_heat": [{"branch": 3, "at": "q = (1/9, 1/9, 1/9)", "equivalent_wavevectors": 8, "frequency_cm-1": 51, "speed_km_per_s": 6.2, "lifetime_ps": 14, "percent_of_heat": 9.9}, {"branch": 1, "at": "q = (2/9, 0, 0)", "equivalent_wavevectors": 6, "frequency_cm-1": 35, "speed_km_per_s": 3.6, "lifetime_ps": 31, "percent_of_heat": 5.0}, {"branch": 2, "at": "q = (2/9, 0, 0)", "equivalent_wavevectors": 6, "frequency_cm-1": 35, "speed_km_per_s": 3.6, "lifetime_ps": 31, "percent_of_heat": 5.0}, {"branch": 3, "at": "q = (1/3, 1/9, 1/9)", "equivalent_wavevectors": 24, "frequency_cm-1": 89, "speed_km_per_s": 5.2, "lifetime_ps": 3.9, "percent_of_heat": 4.0}, {"branch": 2, "at": "q = (2/9, 2/9, 0)", "equivalent_wavevectors": 12, "frequency_cm-1": 49, "speed_km_per_s": 3.4, "lifetime_ps": 16, "percent_of_heat": 3.9}, {"branch": 3, "at": "q = (2/9, 2/9, 0)", "equivalent_wavevectors": 12, "frequency_cm-1": 79, "speed_km_per_s": 5.5, "lifetime_ps": 5.1, "percent_of_heat": 3.2}, {"branch": 2, "at": "q = (1/3, 1/9, 1/9)", "equivalent_wavevectors": 24, "frequency_cm-1": 53, "speed_km_per_s": 3.1, "lifetime_ps": 7.9, "percent_of_heat": 2.9}, {"branch": 1, "at": "q = (1/9, 1/9, 1/9)", "equivalent_wavevectors": 8, "frequency_cm-1": 25, "speed_km_per_s": 3.1, "lifetime_ps": 13, "percent_of_heat": 2.3}], "heat_capacity_weighted_anharmonic_linewidth_percent_of_frequency": 4.7, "cubic_forces_at_classical_thermal_displacements_percent_of_harmonic": 20, "four_phonon_percent_of_heat_carrying_phonons_scattering": 10, "tunnelling_percent_of_conductivity": 15}, "structure": {"cell": {"a": 8.062}, "sites": [["Ba", "8c", 0.25, 0.25, 0.25], ["Ga", "4a", 0, 0, 0], ["Ta", "4b", 0.5, 0.5, 0.5], ["O", "24e", 0.2518, 0, 0]], "relaxed_in": "r²SCAN", "starting_structure": "a calculated one from the Alexandria database"}, "ground_state": {"method": "r²SCAN", "program": "dft", "energy_above_hull_meV_per_atom": 0, "magnetic_order": "none"}, "notes_on_the_results": {"notes": ["The conductivity would be 9% higher without four-phonon scattering, and 1% higher in the relaxation-time approximation.", "Our own correction for the longest sound waves, which phono3py's mesh samples poorly, gives 11% of the conductivity.", "The grains' walls are taken to scatter every phonon. The conductivity in grains includes 0.59 W/(m K) of tunnelling, which was calculated again with the walls' scattering added to the modes' widths.", "Tunnelling isn't calculated again for the mean values without four-phonon scattering and with one isotope of each element, but is held at 0.60 W/(m K).", "By the fitted force constants, the lowest optical mode at Γ is 132 cm⁻¹, with 100% of its kinetic energy on Ba; and the lowest mode of the waves that double the cell, at L, is 87 cm⁻¹, moving the atoms mostly across the wavevector, with 62% of its kinetic energy on Ba and 30% on Ta. A mode can be low because its atoms are heavy, so these shares needn't show which atom is held most loosely.", "At 600 K its phonons are strongly damped. Heat then also shifts their frequencies, which is left out, and can change the value by a third or more.", "A separate calculation of its harmonic spectrum, by frozen waves, found no imaginary mode at its own wavevectors."]}, "run_times": {"this_property": ["Drawing of randomly displaced supercells: 1 s on 4 vCPUs (AMD EPYC).", "r²SCAN single point, 40 runs: from 13 s (30 atoms, 9 k-points) to 26 s (40 atoms, 12 k-points) on 4 vCPUs (AMD EPYC), summing to 13 min.", "r²SCAN single point, 16 runs (50 atoms): from 7 s to 11 s (both of those: 9 k-points) on 16 vCPUs (AMD EPYC), summing to 2.3 min.", "r²SCAN DFPT permittivity and Born charges with their ground state (10 atoms, 4×4×4 k-mesh, further k-points of its own for the field's response): 12 s on 4 vCPUs (AMD EPYC).", "phono3py and FourPhonon, phonon Boltzmann transport with three-phonon scattering and randomly sampled four-phonon processes, after a fit of force constants to given forces (10 atoms, 729 three-phonon q-points): 69 s on 16 vCPUs (AMD EPYC).", "Together these used 1.8 vCPU-hours."]}}